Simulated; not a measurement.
{"formula": "MgZnS2", "space_group": "R3m", "property": "Bader charges", "method": {"name": "r²SCAN, with Bader's analysis of the density", "program": "our DFT code", "known_error": "In our tests on over 100 crystals, our DFT code's and VASP's mean charges of an element differed by 0.01 e in the median, and by about 0.3 e at most, in perchlorates, where our DFT code's match a calculation with all the electrons."}, "notes": ["Sites are numbered by element in the order of the structure's list, and are given only where an element's atoms differ by 0.05 e or more.", "A Bader charge is not an oxidation state: in a salt it's usually smaller, and in an alloy it also counts how the atoms share the space.", "Our own script averages the atoms' charges, and gives any maximum of the density on a bond between two like atoms of a non-metal or metalloid to those atoms.", "The remaining notes are on the crystal's structure and ground state.", "The gap in r²SCAN is typically 20 to 30% too narrow, by our tests."], "values": {"mean_charges_e": {"Mg": 1.67, "Zn": 0.97, "S": -1.32}, "charges_of_unlike_sites_e": {"S1": -1.49, "S2": -1.15}, "mean_basin_volumes_Å3": {"Mg": 6.2, "Zn": 13.6, "S": 32.3}}, "structure": {"cell": {"a": 3.904, "c": 19.182}, "sites": [["Mg", "3a", 0, 0, 0], ["Zn", "3a", 0, 0, 0.4997], ["S", "3a", 0, 0, 0.378], ["S", "3a", 0, 0, 0.8721]], "relaxed_in": "r²SCAN", "starting_structure": "a calculated one from the Alexandria database"}, "ground_state": {"method": "r²SCAN", "program": "our DFT code", "energy_above_hull_meV_per_atom": 34, "magnetic_order": "none"}, "run_times": {"this_property": ["Our DFT code, r²SCAN single point with Bader charges (4 atoms, 500 k-points): 7 s on 4 vCPUs (AMD EPYC)."]}}